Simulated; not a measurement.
{"formula": "Zn2SnGeN4", "space_group": "Pmn2_1", "property": "spontaneous polarisation and its reversal", "method": {"name": "r²SCAN, by the Berry phase along a path from a relaxed non-polar structure, at 0 K", "program": "The DFT code, with our own scripts for that structure, the path, the branch and the barrier", "known_error": "No measurement tests this route's polarisation, but those of 22 ferroelectric phases were typically 28% from the measured ones in our tests."}, "notes": ["The polarisation by this route is the change from the reference, a non-polar structure halfway to the reversed crystal, on the one branch that the Berry phase follows over 7 points of a path from there to the crystal, which are interpolated and not relaxed. It is the charge that this route carries, and one that moves other atoms, or turns whole molecules, can give another size or the opposite sign.", "The reference was relaxed with its symmetry held, and is given with its own axes, origin and order of sites.", "The shifts of the crystal's sites run from the reference to the crystal, and are measured from the mean of the N atoms.", "The reference is the top of the path. Another route could be easier.", "The ideal field comes from the path's steepest slope of the energy against the polarisation, with the whole crystal turning over at once. Real crystals switch at far lower fields, by moving the walls between domains, if they don't break down first.", "References were sought only in the crystal's primitive cell. An antipolar order that needs a larger cell wasn't tried, and could lie far lower, even below the crystal.", "The values leave out spin–orbit coupling."], "caution": "Some of these results are doubtful; see the notes after them.", "values": {"spontaneous_polarisation_μC_per_cm2": null, "switching_barrier_upper_bound_meV_per_atom": 249, "polar_well_depth_upper_bound_meV_per_atom": 249, "ideal_switching_field_upper_bound_MV_per_cm": 43.4, "polarisation_by_this_route_μC_per_cm2": 128, "its_components_along_the_axes_μC_per_cm2": {"c": 128}, "quanta_between_branches_μC_per_cm2": {"c": 43.3}, "shifts_along_the_polarisation_Å": {"Zn": 0.66, "Sn": 0.66, "Ge": 0.67, "N1": 0.06, "N2": -0.14, "N3": 0.04}, "reference_band_gap_eV": 0.5, "reference_energy_above_the_crystal_meV_per_atom": 249, "reference_structure": {"space_group": "Pmmn", "origin_choice": 2, "cell": {"a": 4.74, "b": 6.757, "c": 6.005}, "sites": [["Zn", "4e", 0.25, 0.5021, 0.1637], ["Sn", "2a", 0.25, 0.25, 0.6608], ["Ge", "2b", 0.25, 0.75, 0.6739], ["N", "2a", 0.25, 0.25, 0.3262], ["N", "2b", 0.25, 0.75, 0.3623], ["N", "4e", 0.25, 0.515, 0.8314]]}}, "structure": {"cell": {"a": 6.487, "b": 5.702, "c": 5.335}, "sites": [["Zn", "4b", 0.2491, 0.1661, 0], ["Sn", "2a", 0, 0.341, 0.5004], ["Ge", "2a", 0, 0.6719, 0.0016], ["N", "2a", 0, 0.3608, 0.8885], ["N", "2a", 0, 0.674, 0.3506], ["N", "4b", 0.2339, 0.8284, 0.8833]], "relaxed_in": "r²SCAN", "starting_structure": "a calculated one from the Alexandria database"}, "ground_state": {"method": "r²SCAN", "program": "dft", "energy_above_hull_meV_per_atom": 11, "magnetic_order": "none"}, "notes_on_the_results": {"notes": ["The polarisation is given as this route's and not as the crystal's, since the route breaks covalent bonds of Ge and N, and so doesn't show that a field could reverse the crystal.", "The path has a gap at every point that was calculated.", "Another reference, in space group Pmmn, lies 469 meV per atom above the crystal. It gives no polarisation, since it has no gap, or one under 0.15 eV, in r²SCAN (whose gaps are usually too narrow).", "Another reference, in space group P2_1/m, lies 470 meV per atom above the crystal. It gives no polarisation, since it has no gap, or one under 0.15 eV, in r²SCAN (whose gaps are usually too narrow).", "References in which each separate covalent group keeps its own atoms were tried too.", "The remaining notes are on the crystal's structure and ground state.", "At its size, the gap in r²SCAN is typically 20 to 40% too narrow, by our tests, and can be under half the real one."]}, "run_times": {"this_property": ["r²SCAN relaxation, 5 runs (16 atoms): from 48 s (48 k-points, 11 steps) to 5.3 min (200 k-points, 11 steps) on 4 vCPUs, summing to 14 min.", "r²SCAN relaxation (16 atoms, 120 k-points, 4 steps): 24 s on 16 vCPUs (Intel Xeon).", "r²SCAN single point, 3 runs (16 atoms): from 11 s (180 k-points) to 3.0 min (490 k-points) on 4 vCPUs, summing to 4.7 min.", "r²SCAN single point with band energies (16 atoms, 120 k-points, bands at 143 k-points): 16 s on 16 vCPUs (Intel Xeon).", "r²SCAN single point with band energies (16 atoms, 120 k-points, bands at 11 k-points): 8 s on 4 vCPUs (AMD EPYC).", "r²SCAN single point with Berry-phase polarisation, 7 runs (16 atoms, 288 k-points): 47 to 67 s each on 4 vCPUs (AMD EPYC), summing to 7.3 min.", "Together these used 1.9 vCPU-hours."]}}